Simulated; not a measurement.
{"formula": "SmTiO3Cl", "space_group": "C2/m", "property": "electric field gradients and quadrupole couplings", "method": {"name": "r²SCAN", "program": "our DFT code", "known_error": "In our tests on 74 crystals, 83 quadrupole couplings of various elements lay typically 10% from the measured ones, and within 25% four times in five, though small ones can be far off."}, "notes": ["The gradients are for atoms at rest. Vzz is the tensor's principal value of largest size. A coupling is the size of eQVzz/h, for the isotope's tabulated quadrupole moment Q (Stone, IAEA, INDC(NDS)-0833, 2021). A site's number counts its element's sites in the structure's order.", "Any hyperfine field from the 4f moments of Sm is left out.", "The remaining notes are on the crystal's structure and ground state.", "Sm is calculated as trivalent, with its 4f electrons held in the core, so their moment and levels are left out. Its PAW file is pslibrary's, regenerated with an added f projector that was set by agreement with VASP.", "Sm's empty 4f level may really lie below the conduction band, and narrow the gap.", "The gap in r²SCAN is usually too narrow, unless a real 4f level lies inside it."], "caution": "Some of these results are doubtful; see the notes after them.", "structure": {"cell": {"a": 9.767, "b": 3.945, "c": 10.098, "beta": 106.68}, "sites": [["Sm", "4i", 0.22, 0, 0.2055], ["Ti", "4i", 0.3794, 0, 0.5659], ["O", "4i", 0.1682, 0, 0.4385], ["O", "4i", 0.3519, 0, 0.7408], ["O", "4i", 0.4235, 0, 0.3793], ["Cl", "4i", 0.1124, 0, 0.9033]], "relaxed_in": "r²SCAN", "starting_structure": "a measured one from the Crystallography Open Database"}, "values": {"sites": {"Sm": {"Vzz_1e21_V_per_m2": null}, "Ti": {"Vzz_1e21_V_per_m2": 4.57, "asymmetry": 0.34, "isotope": "49Ti", "quadrupole_coupling_size_MHz": 27.3, "highest_NQR_line_MHz": 5.78}, "O1": {"Vzz_1e21_V_per_m2": 2.66, "asymmetry": 0.54, "isotope": "17O", "quadrupole_coupling_size_MHz": 1.64, "highest_NQR_line_MHz": 0.469}, "O2": {"Vzz_1e21_V_per_m2": 0.75, "asymmetry": 0.75, "isotope": "17O", "quadrupole_coupling_size_MHz": 0.462, "highest_NQR_line_MHz": 0.127}, "O3": {"Vzz_1e21_V_per_m2": -0.87, "asymmetry": 0.53, "isotope": "17O", "quadrupole_coupling_size_MHz": 0.536, "highest_NQR_line_MHz": 0.153}, "Cl": {"Vzz_1e21_V_per_m2": 1.0, "asymmetry": 0.99, "isotope": "35Cl", "quadrupole_coupling_size_MHz": 1.98, "highest_NQR_line_MHz": 1.14}}}, "ground_state": {"method": "r²SCAN", "program": "our DFT code", "energy_above_hull_meV_per_atom": 0, "magnetic_order_without_4f_moments": "none"}, "notes_on_the_results": {"notes": ["In 10²¹ V/m², Vzz comes out as −17.6 (asymmetry 0.50) at Sm. That isn't given as a value, since the 4f electrons are frozen as a round shell, which leaves out their own gradient.", "By Löwdin's projections, Cl's p orbital along the axis of Vzz holds 1.82 electrons, and the two across it 1.84 each on average. These counts move charge from anions to cations, so they compare only between sites with like neighbours, and to about 0.03 electron. In our tests an imbalance of under 0.2 electron followed the gradient poorly.", "Where the asymmetry is near 1, Vzz's sign and axis say little."]}, "run_times": {"this_property": ["Our DFT code, r²SCAN single point with electric field gradients (12 atoms, 200 k-points): 9 s on 4 vCPUs (AMD EPYC).", "Our DFT code, r²SCAN single point (12 atoms, 200 k-points): 18 s on 4 vCPUs (AMD EPYC).", "Together these used 1.8 vCPU-minutes."]}}